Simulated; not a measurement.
{"formula": "CuV2S4", "space_group": "Fd-3m", "property": "sound speeds, the Debye temperature, and rough estimates of the thermal conductivity", "method": {"name": "Christoffel's equation for sound, starting from the crystal as relaxed in revPBE+D3", "program": "dft", "run_in": "revPBE+D3", "by_quantity": ["Debye temperature, longitudinal speed of sound, transverse speed of sound: revPBE+D3, from the elastic constants"], "in_general": "The elastic constants, from strained cells in the ground state's own method, give the speeds and the Debye temperature. Cahill's model gives the conductivity of a glass, and Slack's formula a rough one for the crystal, with no scattering calculated and the anharmonicity guessed from Poisson's ratio. In our test on 51 measured crystals, with r²SCAN's elastic constants, Slack's was typically off by a factor of 2.6, either way. The ground state's own program gives the stresses. Our own scripts fit the elastic constants to them, and apply the published formulas.", "caveats": ["The ground state's runs didn't search the filling of the open d or f shell, so a state of lower energy, perhaps with a gap, may have been missed."]}, "structure": {"origin_choice": 2, "cell": {"a": 9.637}, "sites": [["Cu", "8a", 0.125, 0.125, 0.125], ["V", "16d", 0.5, 0.5, 0.5], ["S", "32e", 0.255, 0.255, 0.255]], "relaxed_in": "revPBE+D3", "starting_structure": "a calculated one from the Materials Project"}, "values": {"longitudinal_sound_speed_of_a_polycrystal_in_km/s": 5.84, "shear_sound_speed_of_a_polycrystal_in_km/s": 2.74, "Debye_mean_of_the_sound_speeds_in_km/s": 3.08, "highest_sound_speed_in_any_direction_in_km/s": 5.84, "lowest_sound_speed_in_any_direction_in_km/s": 2.74, "acoustic_impedance_of_a_polycrystal_in_MRayl": 25.5, "Debye_temperature_from_the_elastic_constants_in_K": 364, "least_lattice_thermal_conductivity_at_300_K_by_Cahill's_model_in_W/(m_K)": 0.87, "lattice_thermal_conductivity_at_300_K_by_Slack's_formula_in_W/(m_K)": null}, "notes_on_the_results": {"notes": ["Sound, from the elastic constants by the DFT code's revPBE+D3: in a polycrystal 5.84 km/s lengthwise and 2.74 in shear, from a bulk modulus of 105 GPa, a shear modulus of 32.7 GPa and a density of 4.36 g/cm³. Its acoustic impedance is 25.5 MRayl.", "The three waves' speeds in km/s are 5.84, 2.74 and 2.74 along a. Over all directions they range from 2.74 to 5.84.", "Debye temperature: 364 K, from a mean speed of 3.08 km/s, which is over the single crystal's directions and weights the slowest waves most.", "Cahill's model gives 0.87 W/(m K) at 300 K for the conductivity that its lattice would have as a glass, which is roughly the least that it could have.", "In revPBE+D3 it is a metal, whose electrons carry and scatter heat, so Slack's estimate is left out."]}, "run_times": {"this_calculation": ["revPBE+D3 relaxation in a fixed cell for the elastic constants, 7 runs (14 atoms, 10×10×10 k-mesh, spin-polarised): from 3.1 min to 18 min (both of those: 5 steps) on 16 vCPUs, summing to 60 min."]}}